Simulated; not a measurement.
{"formula": "LaCoB5O10", "space_group": "P2_1/c", "property": "orbital make-up of the electronic states", "method": {"name": "r²SCAN+U (U = 2.3 eV on Co), with Löwdin's projections of the states", "program": "our DFT code", "known_error": "In our tests on eleven compounds of Cr to Ni, VASP's U, which acts on other orbitals than our DFT code's, gave the d states 1 to 9 points more of the valence edge, in one made the lowest empty state another band's, and moved the d states' centre up by up to 0.4 eV and the anion's p down by up to 0.6 in the five where those were compared, while another choice of orbitals often changes a share by 10 to 60% of itself."}, "notes": ["Our DFT code projects the states on free atoms' orbitals, made orthogonal by Löwdin's method, and our own script averages over energy, so counts and shares are approximate.", "A shell's centre is the mean energy of the middle 80% of its filled states, over all its element's atoms, and its marks are the means around their 10% and 90% points. Its count includes its share of the bonds, so a formally empty shell has one too.", "What a shell has below the lowest energy that is counted, as in the 2s bands of N, O and F, is left out, so its count can be short.", "Energies are from the valence-band top, and states are counted down to −12 eV. A shell may have gaps between its marks, so its centre is a mean and needn't be a level. Weight in a distant band can pull a mark far out, and the centre too.", "The U lowers the filled states of the shell that it acts on and raises the empty ones, so these figures depend on its size.", "The shares of the highest filled and the lowest empty state are means over any states that are degenerate with them. Those within 0.3 eV can differ, since a flatter band nearby can outweigh that state.", "The rest of the states lies in shells that aren't named, such as most elements' outer s, or in no orbital, as between the atoms. Most metals' empty p shells aren't projected on, so their neighbours' counts and shares take in part of that weight.", "The d shell of La is wide enough to take in part of the neighbours' states, so its weight in the filled states can be too high.", "The f shell of La is empty in the free atom, so its count is mixed in from other states, and its weight in the filled states depends much on the projection.", "The remaining notes are on the crystal's structure and ground state.", "In our tests on oxides, the gap in r²SCAN with a U missed measured ones by 0.5 eV on average, and was about as often too wide as too narrow.", "r²SCAN+U can choose the wrong magnetic order, or give one to a crystal that really has none."], "caution": "The crystal's structure or ground state is in some doubt; see the notes after the results.", "values": {"filled_shells": {"La 5d": {"electrons_per_atom": 1.1, "centre_eV": -3.36, "lower_mark_eV": -6.4, "upper_mark_eV": -1.4}, "La 4f": {"electrons_per_atom": 0.2, "centre_eV": -2.39, "lower_mark_eV": -5.5, "upper_mark_eV": -0.9}, "Co 3d": {"electrons_per_atom": 7.2, "centre_eV": -2.38, "lower_mark_eV": -4.9, "upper_mark_eV": -0.2}, "B 2p": {"electrons_per_atom": 1.1, "centre_eV": -5.7, "lower_mark_eV": -7.9, "upper_mark_eV": -2.8}, "O 2p": {"electrons_per_atom": 4.9, "centre_eV": -3.53, "lower_mark_eV": -7.6, "upper_mark_eV": -1.0}}, "shares_within_0.3_eV_of_the_valence_band_top_percent": {"Co 3d": 54, "O 2p": 43, "B 2p": 1, "the rest": 2}, "shares_within_0.3_eV_of_the_conduction_band_bottom_percent": {"Co 3d": 92, "O 2p": 4, "La 4f": 1, "La 5d": 1, "B 2p": 1, "the rest": 2}, "shares_of_the_highest_filled_state_percent": {"Co 3d": 61, "O 2p": 36, "B 2p": 1, "the rest": 2}, "shares_of_the_lowest_empty_state_percent": {"Co 3d": 93, "O 2p": 3, "La 4f": 1, "La 5d": 1, "B 2p": 1, "the rest": 2}, "other_spins_edge_below_the_valence_band_top_eV": 0.18, "other_spins_edge_above_the_conduction_band_bottom_eV": 1.11, "top_and_bottom_have_opposite_spins": false}, "structure": {"cell": {"a": 8.801, "b": 7.631, "c": 12.674, "beta": 131.47}, "sites": [["La", "4e", 0.054, 0.1856, 0.2352], ["Co", "4e", 0.478, 0.5886, 0.8759], ["B", "4e", 0.0962, 0.6723, 0.6103], ["B", "4e", 0.1585, 0.5931, 0.0079], ["B", "4e", 0.2675, 0.0351, 0.0518], ["B", "4e", 0.3581, 0.583, 0.2677], ["B", "4e", 0.4896, 0.183, 0.9161], ["O", "4e", 0.032, 0.7195, 0.9924], ["O", "4e", 0.0836, 0.1085, 0.9145], ["O", "4e", 0.1202, 0.5387, 0.8913], ["O", "4e", 0.2193, 0.7222, 0.2418], ["O", "4e", 0.2268, 0.521, 0.6428], ["O", "4e", 0.3223, 0.535, 0.1392], ["O", "4e", 0.3171, 0.6251, 0.5098], ["O", "4e", 0.3278, 0.0786, 0.8149], ["O", "4e", 0.4383, 0.1538, 0.1274], ["O", "4e", 0.4404, 0.1552, 0.4336]], "relaxed_in": "r²SCAN+U (U = 2.3 eV on Co)", "starting_structure": "a measured one from the Crystallography Open Database"}, "ground_state": {"method": "r²SCAN+U", "program": "our DFT code", "energy_above_hull_meV_per_atom": 0, "magnetic_order": "ferromagnetic", "kind_of_order_is_decided_in_this_method": false}, "notes_on_the_results": {"notes": ["The remaining notes are on the crystal's structure and ground state.", "The magnetic order is undecided, since the lowest states are too close to rank with confidence.", "The electrons with a U may settle in several states, and this is the lowest that a search found in this cell."]}, "run_times": {"this_property": ["Our DFT code, r²SCAN+U single point with density of states (68 atoms, 36 k-points, 336-point k-mesh for the density of states, spin-polarised): 9.1 min on 16 vCPUs (AMD EPYC)."]}}